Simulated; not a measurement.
{"title": "The resistivity that dilute Hf adds to NiAl", "method": "Plane-wave PAW DFT in our DFT code, at 570 eV with a Fermi–Dirac smearing of 0.1 eV. In a small cell of 64 sites, r²SCAN relaxed each defect from one or more shaken starts with no symmetry, and the lowest end was searched for lower electronic and magnetic states in each functional but LAK, which is run without spin, and only where r²SCAN finds no moment. A moment that gains under 0.01 eV is dropped. That form, and up to two within 0.2 eV of it, were then relaxed with their symmetry held in a large cell of 216 sites at the crystal's own lattice, which chose between them. The resistivity is that of a lone defect in the infinite metal, to all orders in the large cell's self-consistent potential (on 4×4×4 k-points), and is averaged over its equivalent sites and orientations. One at.% is one defect for each 100 of the crystal's atoms. PBEsol, RPBE and LAK take the same structure, scaled to their own volume of the crystal. It's the cold, dilute limit, with no phonons, clusters or Kondo effect, and with no spin–orbit coupling unless that is named.", "our tests": "In our r²SCAN tests on about ten symmetric defects in six good metals, a denser mesh or a smearing of 0.04 eV changed the resistivity by at most 2%, and a cell of half the size by at most 4% (or 5% for one very weak scatterer). On 28 impurities' places, about twice as many fresh starts of the same kinds found nothing lower by more than about 0.01 eV, but other kinds of start often did. The functionals' spread is no bound on the error. Where H, B, C, N, O, F, P, S, Cl or Ar stands for a host atom, it was also searched from farther off that site. That found a lower form or pair at about one site in five, as their records say. Other guests had that search only in a few roomy hosts. About 600 of the searched sites also had a wider search in VASP, which led to a still lower form or pair at about 4% of them, so some of the rest probably have one too.", "lab check": "This method passed its lab check on elemental metals. The main method differed from the measured residual resistivities of 67 solutes and vacancies, in 12 elemental metals, by 30% on average, where our limit for passing is 35%. The 6 vacancies were off by a factor of 1.6 on average (5 too high), and the 12 solutes in cobalt by a factor of 1.6 on average (11 too low). The worst was a magnetic solute, too low by a factor of 4.9 in r²SCAN, but within a quarter in three other functionals. The main method differed from 6 less certain values, among them Ru's only two, by a factor of 2.3 on average. We found no measurement for Rh, Ir or a compound.", "host": {"formula": "NiAl", "structure": "CsCl type", "space group": "Pm-3m (221)", "a, b and c in r²SCAN, Å": [2.864, 2.864, 2.864]}, "defects": [{"defect": "Hf on the Ni site", "the added resistivity in the dilute limit, in µΩ·cm per at.%, as a mean over directions": {"r²SCAN": 17.5, "PBEsol": 17.8, "RPBE": 17.3, "LAK": 17.0}, "the methods' range, as % of their mean": 5, "that resistivity from the small cell, in r²SCAN": {"relaxed": 17.5, "with the host's atoms left on their sites": 20.9, "relaxed, with spin–orbit coupling": 17.5}, "the relaxed defect, in r²SCAN": {"nearest atoms' distances from it, Å (and those of their sites in the perfect crystal)": ["8 Al at 2.68 (2.48)", "6 Ni at 2.81 (2.86)"], "largest move of a host atom, Å": 0.2, "swelling of the crystal at a fixed number of sites, Å³, from the stress": 16.7, "Bader charge, e": 0.86, "host atoms' median Bader charges, e": {"Ni": -1.94, "Al": 1.94}}, "search": {"starts": 1}, "doubts": ["Some of these results are doubtful; see the notes after them."], "notes_on_the_results": {"doubts": ["In r²SCAN it lies 0.4 eV above two separate defects, Hf on the Al site and Al on the Ni site, so it's probably only metastable against parting into those."]}}, {"defect": "Hf on the Al site", "the added resistivity in the dilute limit, in µΩ·cm per at.%, as a mean over directions": {"r²SCAN": 6.36, "PBEsol": 6.57, "RPBE": 6.18, "LAK": 5.98}, "the methods' range, as % of their mean": 9, "that resistivity from the small cell, in r²SCAN": {"relaxed": 6.42, "with the host's atoms left on their sites": 6.49, "relaxed, with spin–orbit coupling": 6.51}, "the relaxed defect, in r²SCAN": {"nearest atoms' distances from it, Å (and those of their sites in the perfect crystal)": ["8 Ni at 2.55 (2.48)", "6 Al at 2.91 (2.86)"], "largest move of a host atom, Å": 0.07, "swelling of the crystal at a fixed number of sites, Å³, from the stress": 9.7, "Bader charge, e": 1.49, "host atoms' median Bader charges, e": {"Ni": -1.94, "Al": 1.94}}, "search": {"starts": 1}}], "where it sits": {"about": "Each place's energy over the lowest one's, in eV, with any host atom that it replaces returned to the crystal. Vibrations are left out, and this doesn't say how much dissolves. The energies depend on the host's chemical potentials, and are given at the two outer bounds, where one of its own point defects costs nothing. A compound that forms a second phase first can stop an eV or more short of either. A functional is left out if those defects lack it, or if in it they would form by themselves. A place that is lowest at both bounds is lowest at any composition, and otherwise these don't settle it.", "at the bound that is rich in Ni": {"on the Ni site": {"r²SCAN": 3.19, "PBEsol": 3.04, "RPBE": 2.78}, "on the Al site": {"r²SCAN": 0.0, "PBEsol": 0.0, "RPBE": 0.0}}, "at the bound that is rich in Al": {"on the Ni site": {"r²SCAN": 1.13, "PBEsol": 1.05, "RPBE": 0.96}, "on the Al site": {"r²SCAN": 0.0, "PBEsol": 0.0, "RPBE": 0.0}}, "halfway between those": {"on the Ni site": {"r²SCAN": 2.16, "PBEsol": 2.04, "RPBE": 1.87}, "on the Al site": {"r²SCAN": 0.0, "PBEsol": 0.0, "RPBE": 0.0}}}, "series": ["The resistivity of Hf in place of an atom in conductors for wiring", "The resistivity of foreign atoms on the Ni site of NiAl", "The resistivity of foreign atoms on the Al site of NiAl"], "structures, in r²SCAN": {"crystal": {"primitive vectors, Å": [[2.864, 0.0, 0.0], [0.0, 2.864, 0.0], [0.0, 0.0, 2.864]], "atoms, Å": ["Ni 0 0 0", "Al 1.432 1.432 1.432"], "supercell, in primitive vectors": [[3, 3, 3], [-3, 3, -3], [-3, -3, 3]]}, "Hf on the Ni site": {"place in the crystal, Å": [0.0, 0.0, 0.0], "nearest atoms, from there": ["Hf 0 0 0", "Al 1.547 -1.547 -1.547", "Al -1.547 1.547 1.547", "Al 1.547 1.547 1.547", "Al 1.547 1.547 -1.547", "Al 1.547 -1.547 1.547", "Al -1.547 -1.547 -1.547", "Al -1.547 -1.547 1.547", "Al -1.547 1.547 -1.547", "Ni 2.806 0 0", "Ni -2.806 0 0", "Ni 0 0 2.806", "Ni 0 0 -2.806", "Ni 0 2.806 0", "Ni 0 -2.806 0", "Ni 0 2.893 -2.893", "Ni 0 -2.893 2.893", "Ni 0 -2.893 -2.893", "Ni 2.893 2.893 0", "Ni 2.893 -2.893 0", "Ni 2.893 0 2.893", "Ni 2.893 0 -2.893", "Ni -2.893 0 2.893", "Ni -2.893 2.893 0", "Ni 0 2.893 2.893", "Ni -2.893 -2.893 0", "Ni -2.893 0 -2.893"]}, "Hf on the Al site": {"place in the crystal, Å": [1.432, 1.432, 1.432], "nearest atoms, from there": ["Hf 0 0 0", "Ni 1.471 -1.471 -1.471", "Ni 1.471 1.471 -1.471", "Ni 1.471 -1.471 1.471", "Ni -1.471 -1.471 -1.471", "Ni -1.471 -1.471 1.471", "Ni -1.471 1.471 -1.471", "Ni -1.471 1.471 1.471", "Ni 1.471 1.471 1.471", "Al 2.913 0 0", "Al -2.913 0 0", "Al 0 0 2.913", "Al 0 0 -2.913", "Al 0 2.913 0", "Al 0 -2.913 0", "Al 0 2.871 -2.871", "Al 0 -2.871 2.871", "Al 0 -2.871 -2.871", "Al 2.871 2.871 0", "Al 2.871 -2.871 0", "Al 2.871 0 2.871", "Al 2.871 0 -2.871", "Al -2.871 0 2.871", "Al -2.871 2.871 0", "Al 0 2.871 2.871", "Al -2.871 -2.871 0", "Al -2.871 0 -2.871"]}}, "run_times": ["r²SCAN relaxation of the perfect crystal in our DFT code (2 atoms): 6 s on 8 vCPUs (AMD EPYC).", "r²SCAN relaxations from several starts, without symmetry, in our DFT code, 2 runs (64 atoms): 530 to 877 s each on 16 vCPUs (Intel Xeon 6975P-C, Intel Xeon Platinum 8375C).", "r²SCAN search for lower electronic states in our DFT code, 2 runs (64 atoms): 413 to 429 s each on 16 vCPUs (Intel Xeon).", "PBEsol stresses of the perfect crystal, for its volume, in our DFT code (2 atoms): 8 s on 8 vCPUs (AMD EPYC).", "PBEsol search for lower electronic states in our DFT code, 2 runs (64 atoms): 64 to 112 s each on 16 vCPUs (AMD EPYC, Intel Xeon).", "RPBE stresses of the perfect crystal, for its volume, in our DFT code (2 atoms): 9 s on 8 vCPUs (AMD EPYC).", "RPBE search for lower electronic states in our DFT code, 2 runs (64 atoms): 59 to 124 s each on 16 vCPUs (AMD EPYC 9R45, Intel Xeon).", "r²SCAN relaxation in our DFT code, 2 runs (216 atoms): 142 to 174 s each on 16 vCPUs (AMD EPYC 9755).", "r²SCAN residual resistivity in our DFT code, 6 runs (64 to 216 atoms): 41 to 726 s each on 16 vCPUs (AMD EPYC, Intel Xeon).", "PBEsol residual resistivity in our DFT code, 2 runs (216 atoms): 292 to 402 s each on 16 vCPUs (Intel Xeon, Intel Xeon 6975P-C).", "RPBE residual resistivity in our DFT code, 2 runs (216 atoms): 311 to 1,000 s each on 16 vCPUs (Intel Xeon, Intel Xeon 6975P-C).", "LAK stresses of the perfect crystal, for its volume, in our DFT code (2 atoms): 10 s on 8 vCPUs (AMD EPYC).", "LAK residual resistivity in our DFT code, 2 runs (216 atoms): 217 to 570 s each on 16 vCPUs (AMD EPYC, Intel Xeon Platinum 8488C).", "r²SCAN+SOC residual resistivity in our DFT code, 2 runs (64 atoms): 277 to 358 s each on 16 vCPUs (Intel Xeon, Intel Xeon 6975P-C).", "r²SCAN single point on the perfect supercell in our DFT code, 2 runs (64 to 216 atoms): 8 to 26 s each on 16 vCPUs (AMD EPYC).", "PBEsol single point on the perfect supercell in our DFT code (216 atoms): 20 s on 16 vCPUs (AMD EPYC).", "RPBE single point on the perfect supercell in our DFT code (216 atoms): 25 s on 16 vCPUs (AMD EPYC).", "r²SCAN stresses of the perfect crystal, for its volume, in our DFT code (2 atoms): 9 s on 8 vCPUs (AMD EPYC)."]}